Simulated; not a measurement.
{"formula": "W3Mo", "space_group": "P2/m", "property": "electron–phonon coupling and superconductivity", "method": {"name": "Harmonic phonons and their coupling to the electrons by linear response in PBEsol, with spin–orbit coupling, and then the isotropic Eliashberg equations, with an assumed μ* of 0.13, the conventional value (arXiv:cond-mat/9604124), which we take at the phonons' root mean square energy", "program": "dft", "known_error": "In our tests on 11 heavy superconductors it gave 0.4 to 3.4 times the measured transition temperatures, and typically 0.8 times."}, "notes": ["The mesh of phonons stands for a supercell 11 Å wide. The electrons' smearing of 0.4 eV, with which the phonons were calculated, can hide a weak charge-density wave. For the sums over the Fermi surface, the phonons and their coupling were interpolated onto a much denser mesh.", "A transition temperature of zero means that none was found down to 0.1 K.", "It's in PBEsol since we don't run r²SCAN's linear response with spin–orbit coupling."], "caution": "Some of these results are doubtful; see the notes after them.", "structure": {"cell": {"a": 2.741, "b": 4.474, "c": 5.249, "beta": 100.05}, "sites": [["W", "1a", 0, 0, 0], ["W", "2n", 0.2518, 0.5, 0.7501], ["Mo", "1g", 0.5, 0, 0.5]], "relaxed_in": "r²SCAN", "starting_structure": "a calculated one from the Alexandria database"}, "values": {"electron_phonon_coupling_lambda": 0.29, "lambda_by_the_element_that_moves": {"W": 0.22, "Mo": 0.07}, "three_lowest_branches_share_of_lambda_percent": 25, "most_strongly_coupled_share_of_the_zone_that_gives_half_of_lambda_percent": 38, "superconducting_temperature_K": 0.0, "superconducting_temperature_at_other_mu_star_K": {"0.10": 0, "0.16": 0}, "superconducting_temperature_anisotropic_K": 0.0, "sommerfeld_coefficient_with_phonon_enhancement_mJ_per_K2_per_mol_of_formula_units": 5.3, "states_of_both_spins_at_fermi_level_per_eV_per_atom": 0.44, "plasma_energy_eV": 7.2, "root_mean_square_fermi_speed_1e6_m_per_s": 0.84, "coupling_weighted_logarithmic_mean_phonon_energy_meV": 20, "coupling_weighted_root_mean_square_phonon_energy_meV": 22, "lambda_times_mean_square_phonon_energy_meV2": 140, "phonon_energy_below_which_half_of_lambda_lies_meV": 20, "highest_phonon_energy_meV": 32}, "ground_state": {"method": "r²SCAN", "program": "dft", "energy_above_hull_meV_per_atom": 5, "magnetic_order": "none"}, "notes_on_the_results": {"notes": ["The values aren't for the structure given, but for the one to which it relaxes again in PBEsol without spin–orbit coupling, where its volume is 1.5% smaller.", "With an eighth of the points on the mesh for the Fermi surface, λ comes out within 1%. The full mesh's density of states is within 3% of the converged one. The phonons' own mesh wasn't refined. At q = (0, 0, 0.5), q = (0, 0.5, 0.5), q = (0.5, 0, −0.5) and q = (0.5, 0.5, −0.5) in the reciprocal axes of the cell that is given, where a distortion would double the primitive cell, the phonons are merely interpolated, so an instability there could be missed."]}, "run_times": {"this_property": ["PBEsol single point (4 atoms, 160 k-points): 2 s on 4 vCPUs (AMD EPYC).", "PBEsol relaxation (4 atoms, 588 k-points, 6 steps): 11 s on 4 vCPUs (AMD EPYC).", "PBEsol relaxation (4 atoms, 3,420 k-points, 6 steps): 16 s on 16 vCPUs (AMD EPYC).", "PBEsol+SOC DFPT electron–phonon coupling with its ground state, Boltzmann resistivity and Eliashberg equations (4 atoms, 648 k-points, 24-point q-mesh, 12,288-point fine k- and q-mesh): 87 min on 60 vCPUs (Intel Xeon).", "Together these used 87 vCPU-hours."]}}